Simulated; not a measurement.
{"material": "amorphous Ga₀.₈Sc₀.₂O₁.₅ on 4H-SiC", "family": "amorphous insulators on GaN and silicon carbide", "design": {"channel": "4H-SiC", "host": "Ga", "guest": "Sc", "share": 0.2, "nitrogen": 0}, "what": "one cell of amorphous Ga₀.₈Sc₀.₂O₁.₅", "formula": "Ga40Sc10O75", "method": "Quenched from the melt with the learned potential PET-MAD, which also gave the vibrations, and relaxed with its cell in r²SCAN (our DFT code). The gap with vibrations is from one snapshot, so its difference from the gap at rest is noisy. A gap is at Γ. It passes over one filled level for every 20 anions, and up to as many empty ones that are spread over fewer than ten atoms. The optical permittivity is from r²SCAN in VASP.", "check_against_measurements": {"summary": "Barriers for holes were compared with 18 photoemission values from three groups, mostly of simple oxides on GaN. A change of insulator within one group's values was 0.63 eV off, against 1.03 eV for predicting no change, but among the metal oxides alone it was hardly better than predicting no change. Barriers for electrons failed the same check (1.6 eV off, no better than no change), and oxynitrides, the interface's own dipole and the other properties are unchecked.", "properties": {"barrier for holes": {"bar": "missed, with an error in a change of 0.63 eV, where 0.5 was allowed and predicting no change gives 1.03", "least_change_taken_as_resolved": "0.65 eV"}}, "failed": {"barrier for electrons": "an error in a change of 1.63 eV, against a bar of 0.50 and 1.60 for predicting no change"}}, "known_limit": "Against 12 measured cases on GaN and SiC, ten of this method's conduction edges were within about 0.8 eV, as often high as low. MgO's was about 3 eV too low, and that of an oxide of Al and Ti 1.5 eV too high. So a change in the barrier for electrons between insulators was no better than predicting none.", "caveats": ["By our own rule, a cell is partly crystallised if its cations' strongest Bragg peak is over half a perfect crystal's. Glassy ones have 0.15 to 0.4 of it, and some lie between.", "The hybrid's gaps of these glasses can miss those of real films by about 2 eV either way. Silica's is 9.9 eV against a measured 8.9 (Afanas'ev and Stesmans, 2000), and MgO's barriers on GaN are 2.3 eV for holes and 0.1 for electrons, against a measured 1.2 and 2.8 (Supardan and colleagues, 2019)."], "quench_ps": 14.7, "partly_crystallised": false, "density_g_cm3": 4.426, "optical_permittivity_zz": 3.34, "gap_ev": {"r2scan": 3.227, "hse06": 4.366, "dielectric_dependent_pbe0": 5.601, "dielectric_dependent_pbe0_with_vibrations": 5.342}, "cations": {"Ga": {"anions_around": 4.35, "median_bond_angstrom": 1.874}, "Sc": {"anions_around": 5.7, "median_bond_angstrom": 2.098}}, "largest_force_left_ev_angstrom": 0.05, "structure_from_learned_potential": {"lattice_angstrom": [[11.86, 0.0, 0.0], [0.0, 11.86, 0.0], [0.0, 0.0, 11.86]], "sites_fractional": [["O", 0.6372, 0.2085, 0.9337], ["O", 0.6023, 0.7914, 0.6825], ["O", 0.0923, 0.375, 0.1406], ["O", 0.7146, 0.1382, 0.1506], ["Ga", 0.6844, 0.1222, 0.2987], ["O", 0.0082, 0.2931, 0.9386], ["Ga", 0.3784, 0.2283, 0.6682], ["O", 0.9837, 0.2552, 0.597], ["Ga", 0.2651, 0.6024, 0.8498], ["O", 0.971, 0.6929, 0.6008], ["O", 0.2043, 0.1961, 0.2686], ["O", 0.8264, 0.0642, 0.3258], ["Ga", 0.7033, 0.4629, 0.4936], ["O", 0.0967, 0.7358, 0.2949], ["Ga", 0.6769, 0.2681, 0.0711], ["O", 0.1354, 0.0534, 0.6248], ["Ga", 0.097, 0.623, 0.6389], ["Ga", 0.1264, 0.869, 0.3907], ["Ga", 0.3572, 0.663, 0.0615], ["Ga", 0.4613, 0.756, 0.7597], ["Sc", 0.6699, 0.8261, 0.8816], ["Sc", 0.7146, 0.9415, 0.6425], ["Ga", 0.6318, 0.8727, 0.3823], ["Ga", 0.2124, 0.6289, 0.2797], ["O", 0.863, 0.8779, 0.1814], ["Ga", 0.5945, 0.6969, 0.5565], ["Sc", 0.2654, 0.3934, 0.1777], ["O", 0.6424, 0.7778, 0.2539], ["Ga", 0.9213, 0.3463, 0.4829], ["O", 0.9665, 0.1003, 0.7888], ["O", 0.2067, 0.9299, 0.7872], ["Ga", 0.9149, 0.9617, 0.8652], ["O", 0.7185, 0.4559, 0.3375], ["O", 0.8596, 0.0639, 0.9729], ["Sc", 0.1114, 0.2277, 0.0521], ["O", 0.1892, 0.2972, 0.4835], ["Ga", 0.3142, 0.2439, 0.3991], ["Ga", 0.9412, 0.4166, 0.0351], ["O", 0.8562, 0.6725, 0.3219], ["O", 0.5719, 0.0096, 0.5464], ["O", 0.7222, 0.6144, 0.5331], ["O", 0.464, 0.562, 0.0067], ["Ga", 0.108, 0.178, 0.5457], ["Ga", 0.7906, 0.5514, 0.2436], ["O", 0.7105, 0.5812, 0.1117], ["O", 0.1843, 0.104, 0.9594], ["O", 0.5833, 0.3541, 0.1561], ["O", 0.9047, 0.5304, 0.941], ["O", 0.3505, 0.3925, 0.6608], ["O", 0.7881, 0.2503, 0.7829], ["O", 0.2655, 0.5696, 0.1452], ["Ga", 0.5464, 0.1145, 0.8553], ["Sc", 0.4685, 0.9118, 0.0395], ["O", 0.4904, 0.8226, 0.895], ["O", 0.4321, 0.7722, 0.1408], ["O", 0.4231, 0.2296, 0.5186], ["O", 0.6617, 0.6517, 0.8681], ["O", 0.5963, 0.2228, 0.3711], ["O", 0.4142, 0.6139, 0.7975], ["Sc", 0.8581, 0.7146, 0.4919], ["O", 0.0197, 0.8662, 0.9185], ["Ga", 0.0229, 0.4282, 0.2794], ["Ga", 0.5741, 0.5001, 0.0999], ["Sc", 0.338, 0.7189, 0.507], ["O", 0.2558, 0.722, 0.9537], ["Ga", 0.8762, 0.1765, 0.6767], ["O", 0.7874, 0.3517, 0.5505], ["O", 0.5124, 0.2305, 0.7564], ["Ga", 0.1478, 0.8105, 0.864], ["O", 0.9951, 0.4775, 0.4417], ["O", 0.006, 0.1326, 0.1536], ["O", 0.154, 0.9617, 0.2762], ["O", 0.2071, 0.6086, 0.5196], ["O", 0.2892, 0.2729, 0.0622], ["O", 0.2209, 0.8531, 0.5103], ["O", 0.968, 0.2914, 0.3395], ["Sc", 0.8625, 0.049, 0.1417], ["O", 0.3587, 0.0245, 0.1329], ["Ga", 0.4754, 0.4699, 0.6215], ["Ga", 0.6378, 0.3268, 0.8177], ["Ga", 0.2485, 0.9452, 0.6368], ["Ga", 0.1497, 0.4593, 0.4873], ["O", 0.9648, 0.8677, 0.4135], ["O", 0.3585, 0.0631, 0.6693], ["O", 0.6295, 0.4313, 0.9433], ["Ga", 0.2123, 0.3903, 0.7423], ["Ga", 0.3266, 0.1291, 0.0202], ["O", 0.0375, 0.0913, 0.431], ["Ga", 0.724, 0.8157, 0.1267], ["O", 0.3582, 0.087, 0.3836], ["O", 0.3745, 0.3514, 0.3046], ["Ga", 0.5054, 0.1109, 0.4427], ["O", 0.8319, 0.0566, 0.5836], ["O", 0.386, 0.8422, 0.6508], ["O", 0.8222, 0.3075, 0.0349], ["Ga", 0.4809, 0.9728, 0.6643], ["Ga", 0.277, 0.0474, 0.2591], ["O", 0.7991, 0.8994, 0.7833], ["Ga", 0.7801, 0.6094, 0.9668], ["O", 0.2225, 0.4619, 0.8753], ["O", 0.1116, 0.4636, 0.6468], ["Sc", 0.143, 0.0941, 0.7974], ["O", 0.5959, 0.9936, 0.7713], ["O", 0.1684, 0.6893, 0.7596], ["Sc", 0.5419, 0.3888, 0.3239], ["O", 0.7894, 0.7643, 0.9963], ["Ga", 0.948, 0.785, 0.269], ["O", 0.6344, 0.9123, 0.0407], ["O", 0.9199, 0.4911, 0.1824], ["O", 0.7439, 0.851, 0.4928], ["Ga", 0.8726, 0.2127, 0.9153], ["O", 0.5219, 0.7682, 0.4318], ["O", 0.173, 0.4805, 0.3237], ["Ga", 0.5479, 0.5445, 0.8652], ["Ga", 0.4907, 0.7013, 0.2742], ["O", 0.338, 0.6947, 0.3415], ["O", 0.5828, 0.0059, 0.3278], ["O", 0.4336, 0.057, 0.9377], ["Ga", 0.0524, 0.1657, 0.2961], ["O", 0.4595, 0.6236, 0.5874], ["O", 0.2249, 0.2353, 0.736], ["O", 0.5152, 0.5512, 0.2438], ["O", 0.5503, 0.4396, 0.4898], ["O", 0.5838, 0.4549, 0.7336], ["Ga", 0.9018, 0.0126, 0.4488]]}, "structure_after_r2scan": {"lattice_angstrom": [[11.885, 0.187, -0.177], [0.187, 11.614, -0.008], [-0.177, -0.008, 12.069]], "sites_fractional": [["O", 0.645, 0.1975, 0.9297], ["O", 0.6055, 0.7895, 0.6776], ["O", 0.0846, 0.3767, 0.1399], ["O", 0.7076, 0.1393, 0.1492], ["Ga", 0.685, 0.1263, 0.2957], ["O", 0.006, 0.2876, 0.9418], ["Ga", 0.3791, 0.2274, 0.6652], ["O", 0.9878, 0.2578, 0.5997], ["Ga", 0.2741, 0.6031, 0.8483], ["O", 0.976, 0.7035, 0.6014], ["O", 0.2064, 0.2025, 0.2674], ["O", 0.8309, 0.0746, 0.3259], ["Ga", 0.7025, 0.4541, 0.4935], ["O", 0.0953, 0.746, 0.2933], ["Ga", 0.673, 0.2724, 0.0629], ["O", 0.1319, 0.0521, 0.6323], ["Ga", 0.1049, 0.6318, 0.637], ["Ga", 0.1226, 0.881, 0.392], ["Ga", 0.3509, 0.657, 0.0681], ["Ga", 0.4674, 0.7472, 0.7495], ["Sc", 0.6669, 0.8281, 0.8798], ["Sc", 0.7189, 0.9388, 0.6418], ["Ga", 0.6386, 0.8675, 0.3804], ["Ga", 0.2089, 0.6322, 0.2818], ["O", 0.8549, 0.8826, 0.1831], ["Ga", 0.5987, 0.6944, 0.5532], ["Sc", 0.2582, 0.3888, 0.1845], ["O", 0.6404, 0.7784, 0.2503], ["Ga", 0.9248, 0.342, 0.4783], ["O", 0.9618, 0.102, 0.7887], ["O", 0.2156, 0.9347, 0.7918], ["Ga", 0.9145, 0.9606, 0.8634], ["O", 0.7147, 0.4573, 0.3399], ["O", 0.8608, 0.0602, 0.9728], ["Sc", 0.1083, 0.2216, 0.0572], ["O", 0.1913, 0.2968, 0.485], ["Ga", 0.3167, 0.2458, 0.4016], ["Ga", 0.939, 0.4108, 0.0432], ["O", 0.8544, 0.6738, 0.3227], ["O", 0.5764, 0.0096, 0.5501], ["O", 0.7269, 0.6061, 0.5359], ["O", 0.46, 0.56, 0.0066], ["Ga", 0.113, 0.1792, 0.5507], ["Ga", 0.7833, 0.553, 0.247], ["O", 0.7038, 0.5823, 0.1133], ["O", 0.1843, 0.1049, 0.9583], ["O", 0.5815, 0.3539, 0.1563], ["O", 0.9011, 0.5265, 0.9497], ["O", 0.3516, 0.3948, 0.657], ["O", 0.7876, 0.2552, 0.7802], ["O", 0.2606, 0.5683, 0.1509], ["Ga", 0.5448, 0.1093, 0.8569], ["Sc", 0.4587, 0.9035, 0.0276], ["O", 0.4884, 0.8211, 0.8827], ["O", 0.4262, 0.7718, 0.1399], ["O", 0.4269, 0.2296, 0.5196], ["O", 0.6574, 0.6482, 0.8728], ["O", 0.5972, 0.2264, 0.372], ["O", 0.4184, 0.6072, 0.7944], ["Sc", 0.861, 0.7035, 0.4919], ["O", 0.0255, 0.8659, 0.9139], ["Ga", 0.0194, 0.4266, 0.2804], ["Ga", 0.5682, 0.5038, 0.1063], ["Sc", 0.3366, 0.7222, 0.5046], ["O", 0.2602, 0.7217, 0.9537], ["Ga", 0.8742, 0.185, 0.6719], ["O", 0.7902, 0.3347, 0.5416], ["O", 0.51, 0.228, 0.7583], ["Ga", 0.1553, 0.8144, 0.8628], ["O", 0.9883, 0.4806, 0.443], ["O", 0.0063, 0.1304, 0.1571], ["O", 0.154, 0.9794, 0.2826], ["O", 0.2083, 0.6118, 0.517], ["O", 0.2855, 0.2743, 0.0671], ["O", 0.2193, 0.8591, 0.5099], ["O", 0.9776, 0.2872, 0.3415], ["Sc", 0.8596, 0.0558, 0.1396], ["O", 0.355, 0.0201, 0.1286], ["Ga", 0.4777, 0.4689, 0.6218], ["Ga", 0.638, 0.3194, 0.8151], ["Ga", 0.2505, 0.9451, 0.6419], ["Ga", 0.146, 0.4624, 0.487], ["O", 0.9632, 0.8722, 0.4123], ["O", 0.3607, 0.0627, 0.6631], ["O", 0.628, 0.419, 0.9444], ["Ga", 0.2161, 0.3938, 0.7379], ["Ga", 0.3262, 0.1312, 0.019], ["O", 0.0419, 0.0889, 0.4377], ["Ga", 0.7184, 0.8186, 0.1256], ["O", 0.3674, 0.0874, 0.3786], ["O", 0.3733, 0.3548, 0.3094], ["Ga", 0.5128, 0.1121, 0.4436], ["O", 0.8326, 0.0576, 0.5835], ["O", 0.3871, 0.8409, 0.6461], ["O", 0.8227, 0.2999, 0.038], ["Ga", 0.4847, 0.9691, 0.6607], ["Ga", 0.2842, 0.0503, 0.2556], ["O", 0.7989, 0.8959, 0.785], ["Ga", 0.7765, 0.6083, 0.9731], ["O", 0.2287, 0.4622, 0.8703], ["O", 0.1133, 0.4695, 0.6432], ["Sc", 0.1391, 0.0997, 0.7987], ["O", 0.5965, 0.989, 0.7714], ["O", 0.1804, 0.696, 0.7548], ["Sc", 0.5403, 0.3903, 0.3232], ["O", 0.7866, 0.7655, 0.9996], ["Ga", 0.9421, 0.7889, 0.2736], ["O", 0.6228, 0.9101, 0.0357], ["O", 0.9094, 0.487, 0.1875], ["O", 0.746, 0.8429, 0.495], ["Ga", 0.8714, 0.2104, 0.913], ["O", 0.526, 0.7673, 0.4277], ["O", 0.1655, 0.4833, 0.326], ["Ga", 0.5481, 0.5382, 0.8691], ["Ga", 0.4865, 0.7076, 0.2751], ["O", 0.3351, 0.6997, 0.3412], ["O", 0.5914, 0.008, 0.3338], ["O", 0.4318, 0.0593, 0.9371], ["Ga", 0.0612, 0.1515, 0.2985], ["O", 0.4637, 0.6275, 0.5901], ["O", 0.2252, 0.2359, 0.7306], ["O", 0.5103, 0.5544, 0.2442], ["O", 0.5495, 0.4396, 0.4904], ["O", 0.5864, 0.4517, 0.7343], ["Ga", 0.9017, 0.0202, 0.451]]}, "run_times": ["r²SCAN and HSE06 on the channel's crystal in our DFT code (8 atoms): 8 s on 16 vCPUs (Intel Xeon).", "melt, quench and vibrations of the glass with PET-MAD, 6 runs (125 atoms): 1,047 to 1,181 s each on 4 vCPUs (Intel Xeon).", "r²SCAN relaxation of the glass in our DFT code, 6 runs (125 atoms): 151 to 430 s each on 16 vCPUs (AMD EPYC, Intel Xeon).", "levels of the glass in our DFT code, once with HSE06 and twice with dielectric-dependent PBE0, 6 runs (125 atoms): 502 to 1,189 s each on 16 vCPUs (AMD EPYC, Intel Xeon).", "melt and quench of the insulator on the channel with PET-MAD, 10 runs (290 atoms): 743 to 1,878 s each on 16 vCPUs (AMD EPYC, Intel Xeon).", "r²SCAN relaxation of the stack in our DFT code, 10 runs (386 atoms): 214 to 629 s each on 16 vCPUs (AMD EPYC, Intel Xeon)."]}